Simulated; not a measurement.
{"material": "perovskite BaTiO₃ with 1 Sr for Ba and 1 Zr for Ti in 8 formula units, with its cations in a quasi-random order, stress-free", "wanted": "its permittivity, soft modes and gap, as a capacitor's dielectric", "series": ["perovskite BaTiO₃ with n times 1 Sr for Ba and 1 Zr for Ti, with its cations in a quasi-random order, stress-free: the share changes", "perovskite BaTiO₃ with 1 M for Ba and 1 Zr for Ti in 8 formula units, with its cations in a quasi-random order, stress-free: M changes", "perovskite BaTiO₃ with 1 Sr for Ba and 1 M for Ti in 8 formula units, with its cations in a quasi-random order, stress-free: M changes", "perovskite BaTiO₃ with 1 Sr for Ba in 8 formula units, made neutral, with its cations in a quasi-random order, stress-free: what makes it neutral changes", "perovskite ATiO₃ with 1 Sr for A and 1 Zr for Ti in 8 formula units, with its cations in a quasi-random order, stress-free: A changes"], "method": "Plane-wave PAW DFT in VASP 6.6.1 (a patched build, r10), at 0 K and without spin, in a neutral periodic cell, Ba₇SrTi₇ZrO₂₄. It has a cutoff of 600 eV, mostly the GW potentials, a correction for Pulay stress, and 8 k-points, moved a quarter of a step off Γ. Its cations' order is the one in that cell whose pair correlations are nearest to a random alloy's. The learned potential PET-MAD searched for distortions from 34 shaken starts, and PBEsol relaxed its lowest 3 minima and went on from the lowest. Each functional relaxed the atoms and the lattice itself, and went on downhill wherever a vibration at Γ was unstable, alone or with a strain, whose stiffness was taken from the learned potential. So only distortions with this cell's period were tried. PBEsol then relaxed the cell again from the forms into which a field of 1 MV/cm, in any functional, had switched it while storing under a quarter of its work. The forms that the field gave in the LDA were also relaxed in their own functional. The other functionals relaxed PBEsol's lowest too, and each kept its own lowest. Force constants are by central differences: along all 117 directions in PBEsol, and along the soft and polar ones (17 in r²SCAN+rVV10 and 16 in the LDA) in the others, with PBEsol's between the rest. Optical permittivities and Born charges are by perturbation theory, which VASP doesn't have for meta-GGAs. So each permittivity that is labelled r²SCAN+rVV10 has that functional's structure and forces, but PBEsol's optical part and Born charges on that structure. For fields of 1 MV/cm, the atoms are relaxed at fixed strain under the field's forces on their zero-field Born charges, with the symmetry that the field leaves. Gaps are on a finer mesh through Γ. A hybrid's is for the r²SCAN+rVV10 structure, as PBEsol's gap there plus the hybrid's change from it on a coarse mesh. The dielectric-dependent hybrid is PBE0 with its share of exact exchange set to 1 over PBEsol's mean optical permittivity there.", "definitions": "Permittivities are relative and at fixed strain, for one domain with classical ions at 0 K, and have no part from moving walls, hopping defects or carriers. a, b and c are the conventional axes of the ideal perovskite structure, as this cell deforms them. Where it shears them, values along a, b and c are along the three perpendicular directions that lie nearest to them. A mean is a third of the trace. A numerical range is for every force constant being 0.1 eV/Å² stiffer or softer, and a permittivity is given as over a value where a direction that carries a dipole is too flat to resolve. The permittivity between two fields is the change in electric displacement over the change in field, each applied to the relaxed cell. An axis's soft mode is the lowest transverse vibration that gives at least a tenth of the ions' permittivity along it, or else the one that gives most. Where several give about a tenth, a slight change in the forces can change which that is. A negative frequency is an imaginary one. A polar distortion is one that allows a polarisation which the ions on their ideal sites wouldn't, and may be only a dopant's off-centring. Shifts are from the nearest ideal sites, less the anions' mean shift. Their polarisation has no part from the electrons, and includes that of the atoms that move around a dopant or vacancy, which isn't ferroelectricity. Space groups hold within 0.012 Å, and coordinations are Hoppe's effective ones. A cell's framework is the bonds of the cations on Ti's sites, up to 1.3 times each one's mean length. The cell counts as its phase while it keeps most of the ideal framework's bonds, gains few others, and keeps roughly its shape, so it may be tilted, distorted, or rebuilt around a dopant.", "known_errors": ["Against measurements, where the first method is judged by marks that were set beforehand. In these checks alone, a cell with any polar distortion counts as having a 1/ε of 0, since none of the measured crystals is ferroelectric.", "1/ε of titanates and KTaO₃ at room temperature, in r²SCAN+rVV10, PBEsol and the LDA: 5 values are off by a mean 46%, 61% and 32%, or with signs −43%, −61% and −12% (mark 20%). That misses. Scored again afterwards, with each polar cell's own permittivity: 5 values are off by a mean 36%, 42% and 32%, or with signs −33%, −41% and −12%.", "1/ε of rutile, titanates and BaZrO₃ under 50 K, in r²SCAN+rVV10, PBEsol and the LDA: 6 values are off by a mean 32%, 49% and 31%, or with signs −27%, −49% and −2.7% (mark 20%). That misses.", "1/ε between undoped oxides or their axes, in r²SCAN+rVV10, PBEsol and the LDA: 20 changes are off by 23%, 24% and 26% of their mean size (mark 50%); the sign is right in 20, 20 and 20 of 20 (mark 80%). That passes. Scored again afterwards, with each polar cell's own permittivity: 20 changes are off by 24%, 26% and 26% of their mean size; the sign is right in 20, 19 and 20 of 20.", "1/ε with doping or alloying, in rutile, perovskites and MgO, where Al in rutile has only a sign, in r²SCAN+rVV10, PBEsol and the LDA: 7 changes are off by 132%, 122% and 136% of their mean size (mark 50%); the sign is right in 8, 5 and 7 of 10 (mark 80%). That misses. Scored again afterwards, with each polar cell's own permittivity: 7 changes are off by 62%, 72% and 63% of their mean size; the sign is right in 8, 6 and 7 of 10.", "Whether a crystal, alloy or strained film is ferroelectric when cold, in r²SCAN+rVV10, PBEsol and the LDA: it's right in 17, 15 and 17 of 19 (mark 80%). That passes.", "SrTiO₃'s permittivity between ±1 MV/cm at room temperature, from a fit that is probably extrapolated, and which of two directions in rutile a field lowers more, in r²SCAN+rVV10, PBEsol and the LDA: 1 value is off by 39%, 54% and 17%, or with signs 39%, 54% and 17% (mark 30%); the sign is right in 1, 1 and 1 of 1 (mark 100%). That misses.", "Undoped oxides' soft modes at room temperature, in r²SCAN+rVV10, PBEsol and the LDA: 11 values are off by a mean 17%, 27% and 15%, or with signs −14%, −27% and −9% (mark 15%). That misses.", "Undoped oxides' lattice constants at room temperature, in r²SCAN+rVV10, PBEsol and the LDA: 12 values are off by a mean 0.2%, 0.3% and 1.2%, or with signs −0.2%, −0.3% and −1.2% (mark 0.5%). That passes.", "Undoped oxides' optical permittivity, which for the first method is PBEsol's on its structure, in r²SCAN+rVV10, PBEsol and the LDA: 7 values are off by a mean 15%, 16% and 15%, or with signs 15%, 16% and 15% (mark 10%). That misses.", "Undoped oxides' gaps, mostly optical ones, in HSE06, the dielectric-dependent hybrid, r²SCAN+rVV10, PBEsol and the LDA: 18 values are off by a mean 8%, 6%, 29%, 42% and 40%, or with signs −2.6%, 3.0%, −29%, −42% and −40% (mark 10%); 11 changes are off by 38%, 20%, 38%, 48% and 43% of their mean size (mark 50%); the sign is right in 10, 11, 10, 9 and 10 of 11 (mark 80%). That passes.", "A ferroelectric cell's permittivity is that of one frozen domain. So a dopant or strain that makes it more polar can lower it here, and yet raise it at room temperature, by bringing the Curie point nearer. No such permittivity has a check against measurements.", "A finer k-mesh moved a soft mode's force constant by up to 0.1 eV/Å² in rutile, anatase and SrTiO₃, which is about 3% of a permittivity of 100, and 30% of one of 1,000. Equivalent axes can differ by as much. Four cases were repeated whole on finer meshes, which moved their gaps by under 1%.", "In the first 63 repeats in Quantum ESPRESSO, with other potentials, PBEsol's 1/ε differed by a median 3%. Soft crystals differed more: KTaO₃'s permittivity was about 330 here and 2,500 there, and BaO's 109 and 75.", "A doped cell is one arrangement, and not an average over them. So the arrangement, and the cell's shape, can decide the sign of a change, and of a trend with the share.", "The learned potential slightly favours polar forms. Of the first 135 cells that were searched again from another seed, two ended lower, by 1 and 4 meV per formula unit. "], "doubts": ["Some of these results are doubtful; see the notes after them."], "static_permittivity_along_a_b_c": {"r²SCAN+rVV10": [43.4, 43.4, 43.4], "PBEsol": [48.0, 48.0, 48.0], "LDA": [60.0, 60.0, 60.0]}, "mean_static_permittivity": {"r²SCAN+rVV10": 43.4, "PBEsol": 48.0, "LDA": 60.0}, "principal_static_permittivities": {"r²SCAN+rVV10": [31.2, 49.5, 49.5], "PBEsol": [34.6, 54.6, 54.6], "LDA": [42.8, 68.6, 68.6]}, "optical_permittivity_along_a_b_c": {"PBEsol on the r²SCAN+rVV10 structure": [5.71, 5.71, 5.71], "PBEsol": [5.74, 5.74, 5.74], "LDA": [5.91, 5.91, 5.91]}, "along c (the most polarisable axis in PBEsol)": {"static_permittivity's_numerical_range": {"r²SCAN+rVV10": [42.6, 44.3], "PBEsol": [47.0, 49.0], "LDA": [58.5, 61.6]}, "permittivity_between_fields_of_±1_MV_per_cm": {"r²SCAN+rVV10": 45.2, "PBEsol": 50.6, "LDA": 118}, "polarisation_gained_in_each_field_uC_per_cm2": {"r²SCAN+rVV10": [3.45, 4.37], "PBEsol": [3.78, 5.0], "LDA": [4.42, 16.25]}, "energy_stored_in_each_field_J_per_cm3": {"r²SCAN+rVV10": [1.68, 2.31], "PBEsol": [1.83, 2.69], "LDA": [2.09, 9.92]}}, "soft_mode_along_a_b_c_per_cm": {"r²SCAN+rVV10": [238, 238, 238], "PBEsol": [148, 148, 148], "LDA": [151, 151, 151]}, "its_share_of_the_ions'_permittivity": {"r²SCAN+rVV10": [0.36, 0.36, 0.36], "PBEsol": [0.13, 0.13, 0.13], "LDA": [0.23, 0.23, 0.23]}, "the_cell's_lowest_and_highest_optical_vibration_per_cm": {"PBEsol": [91, 796]}, "gap_eV": {"r²SCAN+rVV10": 2.85, "PBEsol": 2.43, "LDA": 2.28, "HSE06": 3.97, "dielectric-dependent hybrid": 4.03}, "dielectric-dependent_hybrid's_share_of_exact_exchange": 0.175, "space_group": {"r²SCAN+rVV10": "R3m, whose arrangement is itself polar", "PBEsol": "R3m, whose arrangement is itself polar", "LDA": "R3m, whose arrangement is itself polar"}, "a_b_c_A": {"r²SCAN+rVV10": [4.021, 4.021, 4.021], "PBEsol": [4.008, 4.008, 4.008], "LDA": [3.968, 3.968, 3.968]}, "angles_deg": {"r²SCAN+rVV10": [89.8, 90.2, 90.2], "PBEsol": [89.8, 90.2, 90.2], "LDA": [89.9, 90.1, 90.1]}, "volume_per_formula_unit_A3": {"r²SCAN+rVV10": 65.02, "PBEsol": 64.38, "LDA": 62.47}, "mean_polar_shift_of_Ti_along_a_b_c_A": {"r²SCAN+rVV10": [-0.104, 0.104, 0.104], "PBEsol": [-0.103, 0.103, 0.103], "LDA": [-0.085, 0.085, 0.085]}, "polarisation_of_the_ions'_shifts_by_formal_charges_uC_per_cm2": {"r²SCAN+rVV10": 21.3, "PBEsol": 21.6, "LDA": 18.4}, "mean_angle_at_the_anions_that_join_octahedra_deg": {"r²SCAN+rVV10": 172.8, "PBEsol": 172.7, "LDA": 173.9}, "what_explains_them_in_r²SCAN+rVV10": {"by_element": {"Ba": {"mean_bond_A": 2.845, "shortest_bond_A": 2.752, "coordination": 11.9, "largest_shift_A": 0.11, "mean_PBEsol_born_charge_along_a_b_c_e": [2.79, 2.79, 2.79]}, "Sr": {"mean_bond_A": 2.791, "shortest_bond_A": 2.669, "coordination": 11.4, "largest_shift_A": 0.18, "mean_PBEsol_born_charge_along_a_b_c_e": [2.59, 2.59, 2.59]}, "Ti": {"mean_bond_A": 1.944, "shortest_bond_A": 1.862, "coordination": 5.1, "largest_shift_A": 0.2, "mean_PBEsol_born_charge_along_a_b_c_e": [6.06, 6.06, 6.06]}, "Zr": {"mean_bond_A": 2.084, "shortest_bond_A": 2.064, "coordination": 6.0, "largest_shift_A": 0.06, "mean_PBEsol_born_charge_along_a_b_c_e": [6.7, 6.7, 6.7]}, "O": {"largest_shift_A": 0.09, "mean_PBEsol_born_charge_along_a_b_c_e": [-2.97, -2.97, -2.97]}}, "framework's_bonds": {"ideal": 48, "lost": 0, "new": 0}, "valence_edge": {"over_the_mean_potential_at_the_oxygen_cores_eV": 122.02, "elements'_shares": {"O": 0.99}}, "conduction_edge": {"over_the_mean_potential_at_the_oxygen_cores_eV": 124.87, "elements'_shares": {"Ti": 0.86, "O": 0.1}}}, "changes": {"from": "perovskite BaTiO₃, stress-free", "1000 over the mean static permittivity": {"r²SCAN+rVV10": 2.5, "PBEsol": 2.9, "LDA": 5.5, "methods_agree_on_the_sign": "yes"}, "the permittivity between fields of ±1 MV/cm along the most polarisable axis": {"r²SCAN+rVV10": -8.2, "PBEsol": -15.8, "LDA": -141.0, "methods_agree_on_the_sign": "yes"}, "the gap, in eV": {"r²SCAN+rVV10": 0.1, "PBEsol": 0.11, "LDA": 0.15, "HSE06": 0.1, "dielectric-dependent hybrid": 0.15, "methods_agree_on_the_sign": "yes"}}, "r²SCAN+rVV10_structure": {"cell_A": [[8.042, -0.012, -0.012], [-0.012, 8.042, 0.012], [-0.012, 0.012, 8.042]], "fractional_positions": {"Ba": "0.9951 0.0049 0.0010; 0.9944 0.5007 0.0007; 0.9951 0.5010 0.5049; 0.4993 0.0056 0.0007; 0.4990 0.0049 0.5049; 0.4997 0.5003 0.0003; 0.4993 0.5007 0.5056", "Sr": "0.9907 0.0093 0.5093", "Ti": "0.2362 0.2487 0.2638; 0.2391 0.2593 0.7593; 0.2362 0.7638 0.7487; 0.7407 0.2593 0.2609; 0.7423 0.2577 0.7577; 0.7513 0.7638 0.2638; 0.7407 0.7609 0.7593", "Zr": "0.2493 0.7507 0.2507", "O": "0.2508 0.2469 0.9906; 0.0051 0.2448 0.2509; 0.2520 0.0073 0.2480; 0.2491 0.2448 0.4949; 0.0049 0.2434 0.7434; 0.2491 0.9949 0.7448; 0.2526 0.7474 0.9887; 0.9927 0.7480 0.2480; 0.2526 0.4887 0.2474; 0.2520 0.7480 0.5073; 0.0051 0.7509 0.7448; 0.2508 0.4906 0.7469; 0.7536 0.2464 0.9921; 0.5094 0.2469 0.2492; 0.7552 0.9949 0.2509; 0.7566 0.2434 0.4951; 0.5079 0.2464 0.7464; 0.7566 0.9951 0.7434; 0.7531 0.7492 0.9906; 0.5113 0.7474 0.2474; 0.7531 0.4906 0.2492; 0.7552 0.7509 0.4949; 0.5094 0.7492 0.7469; 0.7536 0.4921 0.7464"}}, "notes_on_the_results": {"doubts": ["In the LDA a field of 1 MV/cm polarises it over 50% more than its static permittivity would, so it's probably driven into or near another form, and may not come back.", "In r²SCAN+rVV10, PBEsol and the LDA the cell is polar, so its permittivity may be a frozen ferroelectric's, and far from that at room temperature."]}, "run_times": ["a search with the learned potential PET-MAD, 3 runs (20 to 40 atoms): 70 to 237 s each on 16 vCPUs (AMD EPYC).", "PBEsol relaxation in VASP, 6 runs (40 atoms): 337 to 1,277 s each on 32 vCPUs (AMD EPYC, Intel Xeon).", "PBEsol forces on displaced atoms in VASP, 11 runs (40 atoms): 1,394 to 3,488 s each on 32 vCPUs (AMD EPYC, Intel Xeon).", "r²SCAN+rVV10 relaxation in VASP, 2 runs (40 atoms): 1,705 to 1,899 s each on 32 vCPUs (AMD EPYC, Intel Xeon).", "PBEsol permittivity and Born charges by perturbation theory in VASP, 4 runs (40 atoms): 1,586 to 3,772 s each on 32 vCPUs (AMD EPYC).", "r²SCAN+rVV10 forces on displaced atoms in VASP, 11 runs (40 atoms): 918 to 1,606 s each on 32 vCPUs (AMD EPYC, Intel Xeon).", "r²SCAN+rVV10 relaxation under constant forces in VASP, 5 runs (40 atoms): 915 to 1,834 s each on 32 vCPUs (AMD EPYC, Intel Xeon).", "PBEsol relaxation under constant forces in VASP, 4 runs (40 atoms): 390 to 585 s each on 32 vCPUs (AMD EPYC, Intel Xeon).", "LDA relaxation in VASP, 3 runs (40 atoms): 486 to 1,124 s each on 32 vCPUs (AMD EPYC).", "LDA forces on displaced atoms in VASP, 7 runs (40 atoms): 309 to 1,278 s each on 32 vCPUs (AMD EPYC, Intel Xeon).", "LDA permittivity and Born charges by perturbation theory in VASP, 2 runs (40 atoms): 2,687 to 3,103 s each on 32 vCPUs (Intel Xeon).", "LDA relaxation under constant forces in VASP, 5 runs (40 atoms): 255 to 1,274 s each on 32 vCPUs (AMD EPYC, Intel Xeon).", "r²SCAN+rVV10 levels on a fine mesh in VASP (40 atoms): 829 s on 32 vCPUs (AMD EPYC).", "PBEsol levels on a fine mesh in VASP, 2 runs (40 atoms): 419 to 666 s each on 32 vCPUs (AMD EPYC, Intel Xeon).", "LDA levels on a fine mesh in VASP (40 atoms): 799 s on 32 vCPUs (AMD EPYC).", "HSE06 single point in VASP, 3 runs (20 to 40 atoms): 410 to 957 s each on 32 vCPUs (AMD EPYC, Intel Xeon).", "dielectric-dependent hybrid single point in VASP (40 atoms): 1,055 s on 32 vCPUs (Intel Xeon).", "PBEsol relaxation in VASP, 6 runs (20 atoms): 110 to 265 s each on 16 vCPUs (AMD EPYC, Intel Xeon).", "PBEsol forces on displaced atoms in VASP, 4 runs (20 atoms): 511 to 845 s each on 16 vCPUs (AMD EPYC, Intel Xeon).", "r²SCAN+rVV10 relaxation in VASP, 2 runs (20 atoms): 628 to 877 s each on 16 vCPUs (AMD EPYC).", "PBEsol permittivity and Born charges by perturbation theory in VASP, 2 runs (20 atoms): 721 to 1,120 s each on 16 vCPUs (AMD EPYC, Intel Xeon).", "r²SCAN+rVV10 forces on displaced atoms in VASP, 4 runs (20 atoms): 716 to 859 s each on 16 vCPUs (AMD EPYC, Intel Xeon).", "LDA relaxation in VASP, 2 runs (20 atoms): 174 to 265 s each on 16 vCPUs (AMD EPYC, Intel Xeon).", "LDA forces on displaced atoms in VASP, 3 runs (20 atoms): 176 to 689 s each on 16 vCPUs (AMD EPYC).", "PBEsol levels on a fine mesh in VASP, 2 runs (20 atoms): 223 to 291 s each on 16 vCPUs (AMD EPYC)."]}